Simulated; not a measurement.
{"title": "On MgCl₂(10-14), one Mg atom takes 2 Br in exchange for the surface's halide", "sort": "ligand exchange", "process": "A model of a step in thermal atomic layer etching. Materials and reagents are varied systematically, so this pair needn't be a known or workable etch.", "surface": "MgCl₂(10-14). The reacting atom is one of the top Mg atoms, chosen for its low coordination. It starts with 5 Cl as neighbours, of which no Cl is terminal.", "notation": "Each energy is that of its equation's right side less the left, so it's negative where energy is released. What isn't in square brackets is a gas.", "series": [{"series": "On chlorides, heavier halides and chlorinated surfaces, a metal atom takes 2 Br in exchange for the surface's halide", "what_changes": "the surface", "here": "MgCl₂(10-14)"}, {"series": "On the (10-14) face of a dichloride of the CdCl₂ type, a metal atom takes 2 Br in exchange for the surface's halide", "what_changes": "the compound", "here": "MgCl₂"}, {"series": "On MgCl₂(10-14), one Mg atom takes 2 of an anionic ligand in exchange for the surface's halide", "what_changes": "the ligand", "here": "Br"}, {"series": "On MgCl₂(10-14), one Mg atom takes one Br after another", "what_changes": "their number", "here": 2}, {"series": "On chlorides, heavier halides and chlorinated surfaces, a metal atom takes as many Br as its valence", "what_changes": "the surface", "here": "MgCl₂(10-14)"}], "method": {"slab": "The slab was cut from the crystal, at r²SCAN+rVV10's lattice, as a stoichiometric and nonpolar one whose ending the learned potential PET-MAD chose. Both its sides were relaxed in r²SCAN+rVV10 before its lowest atoms were held. For this record DFT relaxed all but the 18 held atoms of the slab's 72 (Mg₂₄Cl₄₈), in a periodic cell of 13.03 by 13.03 Å at 113° (1.56 nm²) that is 27.5 Å high.", "dft": "Plane-wave PAW DFT in our DFT code, with a cutoff of 570 eV (around which the plane waves fade out), the Γ point alone, Gaussian smearing of 0.02 eV and a dipole correction. Each gas is one molecule in a box, at the same cutoff. Structures were converged on r²SCAN+rVV10's own forces, to 0.03 eV/Å unless a doubt says otherwise, by our optimiser, in which a learned potential only chooses the next point. Each energy is then a single point with a search for lower electronic states, magnetic ones included. The values in HSE06-D3(BJ), rev-vdW-DF2, RPBE and ωB97M-V are such single points on r²SCAN+rVV10's structures, and not those methods' own minima or saddles. RPBE has no dispersion term, so can put a state that dispersion binds, as it does a large adsorbed molecule, far too high.", "search": "Each changed surface was searched with the potential PET-MAD-S 1.6, learned from r²SCAN without spin, with D3(BJ) added, in 144 to 480 relaxations from random starts, short hot dynamics, ligands placed anew and hops of anions. Only forms in which every ligand is whole and bonded to the reacting atom, and no other metal atom has moved by over 1.6 Å, were counted. Those counts include a deeper search, from new starts and with more moves of anions, for the surface with 2 Br on its Mg atom and 2 Cl fewer and the surface without its Mg atom and 2 Cl. The vacancy was also searched without the limit on moves, which gained 0.1 eV at most. Molecules' shapes and spins were searched with the learned potential OrbMol-v2. DFT relaxed the lowest one or few of each, and its own lowest is given. A lower form may exist.", "crystal": "The bulk crystal is MgCl₂ in the space group R-3m, relaxed in r²SCAN+rVV10, with a 7×7×7 mesh of k-points."}, "known_errors": ["This sort missed our check against the temperatures at which chlorosilanes and TiCl₄ begin to etch fluoride powders, which tests only an order. Over 17 cases, the energy of an atom's whole removal from one flat face in r²SCAN+rVV10 put 28 of 38 like pairs (74%) in the measured order, where the mark was 75% and chance gives 50%. Those cases rest on seven slabs, and no other ligand or sort of surface was tested.", "A search with twice the effort and another seed led DFT to a form of one of the changed surfaces over 0.1 eV lower in 11 of 46 repeated cases (by up to 1.33 eV). Those repeats were made without any deeper search. On halides, slabs with 1.5 to 2.1 times the atoms changed 12 cases' energies by 0.076 eV on average (2.1% of their mean size), and by at most 0.22. VASP, on the same structures and where it found the same total moments, changed 26 cases' energies by 0.035 eV on average (1.3% of their mean size), and by at most 0.18. A finer k-mesh changed 24 cases' energies by 0.007 eV on average (0.2% of their mean size), and by at most 0.08.", "With two or more ligands on the atom, one search alone can miss a far lower form. ", "Molecules and crystals passed our check of the changes between like cases, against measured or tabulated enthalpies, which include the vibrations that these energies lack. r²SCAN+rVV10's mean errors, with their shares of the enthalpies' mean size, were 0.17 eV (5%) for 19 sublimations of halides, 0.10 eV (9%) for 13 gaseous dimers and adducts, 0.31 eV (33%) for 9 gas reactions that each exchange two to four F for Cl (half of it from InF₃ alone) and 0.33 eV (35%) for 4 reactions that form gaseous acetylacetonates. In the first two groups its values mostly lie above the enthalpies. On r²SCAN+rVV10's structures the four shares were 4, 8, 50 and 52% in HSE06-D3(BJ); 11, 10, 39 and 46% in rev-vdW-DF2; 43, 42, 41 and 53% in RPBE; 4, 5, 35 and 24% in ωB97M-V.", "Energies are electronic ones, extrapolated to no smearing, with no zero-point, thermal or entropy terms and no spin–orbit coupling. They hold for this slab and coverage, and the slab's size wasn't varied for this case.", "These are differences between minima. No barrier was calculated, nor any decomposition of the ligands, and each gas is the one written molecule, though some would condense or form larger ones."], "values": [{"quantity": "energy to take up the last ligand from its acid", "definition": "[the surface with 1 Br on its Mg atom and 1 Cl fewer] + HBr → [the surface with 2 Br on its Mg atom and 2 Cl fewer] + HCl", "eV": {"r²SCAN+rVV10": -0.01, "HSE06-D3(BJ)": -0.07, "rev-vdW-DF2": 0.02, "RPBE": 0.06, "ωB97M-V": -0.02}, "agreement": "The 4 methods with dispersion lie on both sides of zero, and span 0.09 eV."}, {"quantity": "energy for the atom to leave with its ligands", "definition": "[the surface with 2 Br on its Mg atom and 2 Cl fewer] → [the surface without its Mg atom and 2 Cl] + MgBr₂", "eV": {"r²SCAN+rVV10": 3.22, "HSE06-D3(BJ)": 3.41, "rev-vdW-DF2": 2.89, "RPBE": 1.69, "ωB97M-V": 3.26}, "agreement": "The 4 methods with dispersion agree on the sign, and span 0.52 eV, or 16% of r²SCAN+rVV10's value. RPBE, without dispersion, has the same sign as r²SCAN+rVV10."}, {"quantity": "energy for the atom to leave as its plain halide", "definition": "[the starting surface] → [the surface without its Mg atom and 2 Cl] + MgCl₂", "eV": {"r²SCAN+rVV10": 3.39, "HSE06-D3(BJ)": 3.48, "rev-vdW-DF2": 3.07, "RPBE": 1.98, "ωB97M-V": 3.39}, "agreement": "The 4 methods with dispersion agree on the sign, and span 0.41 eV, or 12% of r²SCAN+rVV10's value. RPBE, without dispersion, has the same sign as r²SCAN+rVV10."}, {"quantity": "energy of the whole removal from this site", "definition": "[the starting surface] + 2 HBr → [the surface without its Mg atom and 2 Cl] + MgBr₂ + 2 HCl", "eV": {"r²SCAN+rVV10": 3.2, "HSE06-D3(BJ)": 3.26, "rev-vdW-DF2": 2.91, "RPBE": 1.81, "ωB97M-V": 3.21}, "agreement": "The 4 methods with dispersion agree on the sign, and span 0.35 eV, or 11% of r²SCAN+rVV10's value. RPBE, without dispersion, has the same sign as r²SCAN+rVV10."}, {"quantity": "energy of the whole removal from the bulk crystal", "definition": "[one Mg atom's share of the bulk crystal] + 2 HBr → MgBr₂ + 2 HCl", "eV": {"r²SCAN+rVV10": 2.52, "HSE06-D3(BJ)": 2.56, "rev-vdW-DF2": 2.26, "RPBE": 1.35, "ωB97M-V": 2.52}, "agreement": "The 4 methods with dispersion agree on the sign, and span 0.30 eV, or 12% of r²SCAN+rVV10's value. RPBE, without dispersion, has the same sign as r²SCAN+rVV10."}], "states": {"about": "All of these are r²SCAN+rVV10's, unless a key names another method. An atom's number is its place in the cell, and a bonded neighbour is any atom within about 1.3 times the sum of the covalent radii. A slab's gap and edges are those of the whole thin slab at its k-points, surface states and underside included, so they aren't the material's own. Where a molecule has no bound empty level, its LUMO is a state of its box. The dipole is the whole cell's, and is positive where its positive end is on top. Numbers differ from state to state. Positions are those of the reacting atom, its ligands and their bonded neighbours, or of the atoms around a vacancy, with the vacuum along +z.", "each": [{"state": "the starting surface", "formula": "Mg₂₄Cl₄₈", "bonded_neighbours_Å": {"Mg24": "Cl66 2.39, Cl61 2.39, Cl48 2.44, Cl58 2.56, Cl59 2.56"}, "bonds_that_tie_it_to_the_surface_Å": {"Mg24": [2.39, 2.39, 2.44, 2.56, 2.56]}, "bader_charges_e": {"Mg24": 1.74}, "gap_eV": {"r²SCAN+rVV10": 6.11, "HSE06-D3(BJ)": 6.69}, "band_edges_from_the_vacuum_eV": {"r²SCAN+rVV10": {"highest_filled": -7.84, "lowest_empty": -1.73}, "HSE06-D3(BJ)": {"highest_filled": -8.43, "lowest_empty": -1.74}}, "dipole_e_Å": 0.01, "positions_Å": "Mg24 9.83 1.74 13.87; Cl48 9.98 1.96 11.45; Cl58 9.31 4.24 13.98; Cl59 12.34 2.24 13.98; Cl61 10.53 -0.49 14.39; Cl66 7.51 1.51 14.39"}, {"state": "the surface with 1 Br on its Mg atom and 1 Cl fewer", "formula": "Mg₂₄BrCl₄₇", "other_starts_relaxed_by_dft_lie_higher_by_eV": [0.01], "bonded_neighbours_Å": {"Mg24": "Cl65 2.39, Cl48 2.44, Cl57 2.54, Cl58 2.57, Br72 2.54"}, "bonds_that_tie_it_to_the_surface_Å": {"Mg24": [2.39, 2.44, 2.54, 2.57]}, "ligands'_bonds_to_metal_atoms_Å": ["Br: Br72–Mg15 2.54, Br72–Mg24 2.54"], "rise_from_its_starting_place_Å": 0.02, "bader_charges_e": {"Mg24": 1.73, "Br72": -0.83}, "gap_eV": {"r²SCAN+rVV10": 5.74, "HSE06-D3(BJ)": 6.26}, "dipole_e_Å": -0.02}, {"state": "the surface with 2 Br on its Mg atom and 2 Cl fewer", "formula": "Mg₂₄Br₂Cl₄₆", "other_starts_relaxed_by_dft_lie_higher_by_eV": [0.0, 0.03, 0.11], "bonded_neighbours_Å": {"Mg24": "Cl48 2.45, Cl57 2.55, Cl58 2.55, Br72 2.54, Br71 2.54"}, "bonds_that_tie_it_to_the_surface_Å": {"Mg24": [2.45, 2.55, 2.55]}, "ligands'_bonds_to_metal_atoms_Å": ["Br: Br71–Mg15 2.53, Br71–Mg24 2.54", "Br: Br72–Mg23 2.53, Br72–Mg24 2.54"], "rise_from_its_starting_place_Å": 0.05, "bader_charges_e": {"Mg24": 1.72, "Br71": -0.83, "Br72": -0.83, "sum over the ligands": -1.67}, "gap_eV": {"r²SCAN+rVV10": 5.66, "HSE06-D3(BJ)": 6.17}, "band_edges_from_the_vacuum_eV": {"r²SCAN+rVV10": {"highest_filled": -7.45, "lowest_empty": -1.79}, "HSE06-D3(BJ)": {"highest_filled": -7.97, "lowest_empty": -1.8}}, "dipole_e_Å": -0.04, "positions_Å": "Mg15 12.93 -0.27 13.90; Mg23 6.76 3.79 13.90; Mg24 9.84 1.75 13.92; Cl48 9.97 1.95 11.49; Cl57 9.29 4.24 13.98; Cl58 12.35 2.23 13.98; Br71 10.51 -0.62 14.56; Br72 7.40 1.43 14.56"}, {"state": "HBr", "formula": "HBr", "bonded_neighbours_Å": {"H1": "Br2 1.42"}, "bader_charges_e": {"H1": 0.13, "Br2": -0.13}}, {"state": "HCl", "formula": "HCl", "bonded_neighbours_Å": {"H1": "Cl2 1.28"}, "bader_charges_e": {"H1": 0.29, "Cl2": -0.29}}, {"state": "the surface without its Mg atom and 2 Cl", "formula": "Mg₂₃Cl₄₆", "bonded_neighbours_Å": {"Cl46": "Mg20 2.39, Mg17 2.39", "Cl63": "Mg23 2.30, Mg17 2.50", "Cl57": "Mg15 2.29, Mg20 2.50", "Mg17": "Cl46 2.39, Cl63 2.50, Cl49 2.51, Cl56 2.58, Cl44 2.59, Cl32 2.61", "Mg23": "Cl63 2.30, Cl62 2.34, Cl56 2.39, Cl54 2.40", "Mg15": "Cl57 2.29, Cl59 2.34, Cl47 2.39, Cl58 2.40", "Cl56": "Mg23 2.39, Mg14 2.50, Mg17 2.58", "Mg14": "Cl44 2.46, Cl31 2.47, Cl40 2.47, Cl56 2.50, Cl41 2.53, Cl54 2.54"}, "gap_eV": {"r²SCAN+rVV10": 5.61, "HSE06-D3(BJ)": 6.21}, "dipole_e_Å": 0.23, "positions_Å": "Mg14 6.40 6.47 11.41; Mg15 13.34 -0.01 13.90; Mg17 9.42 4.27 11.63; Mg23 6.79 4.21 13.86; Cl46 9.98 1.95 11.47; Cl56 6.86 4.01 11.48; Cl57 12.39 2.07 14.11; Cl63 9.07 4.16 14.10"}, {"state": "MgBr₂", "formula": "MgBr₂", "bonded_neighbours_Å": {"Mg1": "Br3 2.31, Br2 2.31"}, "bader_charges_e": {"Mg1": 1.67, "Br2": -0.83, "Br3": -0.83}, "homo_lumo_gap_eV": {"r²SCAN+rVV10": 5.36, "HSE06-D3(BJ)": 5.79}, "positions_Å": "Mg1 8.01 8.00 8.50; Br2 8.53 7.86 6.25; Br3 7.49 8.15 10.75"}, {"state": "MgCl₂", "formula": "MgCl₂", "bonded_neighbours_Å": {"Mg1": "Cl3 2.17, Cl2 2.17"}, "bader_charges_e": {"Mg1": 1.7, "Cl3": -0.85}}]}, "run_times": ["r²SCAN+rVV10 relaxation in our DFT code, with the learned potential PET-MAD choosing the steps, 9 runs (69 to 72 atoms): 25 to 54 s each on 16 vCPUs (AMD EPYC, Intel Xeon).", "r²SCAN+rVV10 single point in our DFT code, with a search for lower electronic states, 9 runs (69 to 72 atoms): 40 to 100 s each on 16 vCPUs (AMD EPYC, Intel Xeon).", "search for low forms with the learned potential PET-MAD and D3(BJ), 7 runs (69 to 72 atoms): 518 to 1,214 s each on 16 vCPUs (AMD EPYC, Intel Xeon).", "search for low forms with the learned potential PET-MAD and D3(BJ) (72 atoms): 711 s on 32 vCPUs (AMD EPYC).", "rev-vdW-DF2 single point in our DFT code, with a search for lower electronic states, 5 runs (69 to 72 atoms): 30 to 116 s each on 16 vCPUs (AMD EPYC, Intel Xeon).", "RPBE single point in our DFT code, with a search for lower electronic states, 5 runs (69 to 72 atoms): 20 to 36 s each on 16 vCPUs (AMD EPYC, Intel Xeon).", "HSE06-D3(BJ) single point in our DFT code, with a search for lower electronic states, 4 runs (69 to 72 atoms): 12 to 16 s each on one H200.", "ωB97M-V single point in our DFT code, with a search for lower electronic states, 4 runs (69 to 72 atoms): 24 to 29 s each on one H200.", "HSE06-D3(BJ) single point in our DFT code, with a search for lower electronic states (72 atoms): 364 s on 16 vCPUs (Intel Xeon).", "ωB97M-V single point in our DFT code, with a search for lower electronic states (72 atoms): 749 s on 16 vCPUs (Intel Xeon).", "search for a molecule's low forms with the learned potential OrbMol-v2, 4 runs (2 to 3 atoms): 8 to 10 s each on 8 vCPUs (AMD EPYC, Intel Xeon).", "r²SCAN+rVV10 relaxation of a molecule in our DFT code, with the learned potential OrbMol-v2 choosing the steps, 4 runs (2 to 3 atoms): 13 to 32 s each on 16 vCPUs (AMD EPYC, Intel Xeon).", "r²SCAN+rVV10 single point of a molecule in our DFT code, with a search for lower electronic states, 4 runs (2 to 3 atoms): 32 to 37 s each on 8 vCPUs (AMD EPYC).", "rev-vdW-DF2 single point of a molecule in our DFT code, with a search for lower electronic states, 4 runs (2 to 3 atoms): 19 to 52 s each on 8 vCPUs (AMD EPYC, Intel Xeon).", "RPBE single point of a molecule in our DFT code, with a search for lower electronic states, 4 runs (2 to 3 atoms): 9 to 12 s each on 8 vCPUs (AMD EPYC).", "HSE06-D3(BJ) single point of a molecule in our DFT code, with a search for lower electronic states, 4 runs (2 to 3 atoms): 17 to 26 s each on 8 vCPUs (AMD EPYC).", "ωB97M-V single point of a molecule in our DFT code, with a search for lower electronic states, 4 runs (2 to 3 atoms): 52 to 60 s each on 8 vCPUs (AMD EPYC).", "r²SCAN+rVV10 single point of the bulk crystal in our DFT code, with a search for lower electronic states (3 atoms): 4 s on 16 vCPUs (AMD EPYC).", "rev-vdW-DF2 single point of the bulk crystal in our DFT code, with a search for lower electronic states (3 atoms): 4 s on 16 vCPUs (AMD EPYC).", "RPBE single point of the bulk crystal in our DFT code, with a search for lower electronic states (3 atoms): 4 s on 16 vCPUs (AMD EPYC).", "HSE06-D3(BJ) single point of the bulk crystal in our DFT code, with a search for lower electronic states (3 atoms): 69 s on 16 vCPUs (AMD EPYC).", "ωB97M-V single point of the bulk crystal in our DFT code, with a search for lower electronic states (3 atoms): 16 s on one H200."]}